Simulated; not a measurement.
{"material": "amorphous GeO₂", "defect": "Cd in place of Ge", "method": "These results are calculated by density functional theory, in the hybrid HSE06 unless a key names another functional. The film is modelled by 6 periodic cells, with no surface, which were chosen from 11 for a low energy and a wide gap. First the learned potential PET-MAD-S 1.6 quenched them from the melt at about 60 K/ps, with springs to keep hot anions from pairing. r²SCAN then aged each by keeping whichever of over 100 local disturbances lowered it, and r²SCAN+rVV10 relaxed it to zero stress. Plain r²SCAN then relaxed its atoms once more. Each site is a random Ge atom of a cell. The film only relaxes about the defect, and isn't melted or annealed with it, so an impurity that was there during growth may be bonded otherwise. Our plane-wave PAW DFT code relaxed each charge at fixed volume and spin, first in r²SCAN (500 eV) from distorted starts and from the neighbouring charges' structures, and then in HSE06 (450 eV) from the best of those, at the k-point (¼, ¼, ¼), with Γ too for the band edges. Spin–orbit coupling and zero-point motion are left out. Charged cells have Kumagai and Oba's correction, and vertical levels that of Gake et al., both in our own code, with the film's dielectric constants from perturbation theory in r²SCAN, at Γ in one to three of its cells.", "known_error": "In our tests, mostly on vacancies, H and main-group guests in oxides and nitrides, a site's thermodynamic level in HSE06 moved by 0.05 eV in VASP at the same structures (root mean square), by 0.2 in a cell four times as large, and by 0.2 with 60% more starts, which moved a mean of six sites by 0.1. Most hardly moved, and a few by 1 eV or more. Those starts moved HSE06's vertical levels by 0.4 eV, and formation energies in both HSE06 and r²SCAN by 0.2, apart from two sites in Si₃N₄. Where we compared them, HSE06's gaps of such cells lay from about 1.5 eV under measured ones (SiO₂ and AlN) to about 1 over (Nb₂O₅), so whether a level near an edge is in a real film's gap isn't settled.", "check_against_measurements": "In HSE06, eleven vertical levels in amorphous oxides were 0.9 eV from measured absorption, photoemission and detrapping energies (root mean square), which misses our bar of 0.6, though an absorption also has the attraction that these leave out. The error in a change was 1.2 eV, against 2.1 for predicting none. HSE06's thermodynamic levels in two silicate glasses failed against redox potentials in melts: under 80% of pairs were in order, and changes were worse than predicting none. A melt compensates each charge and these cells don't, and the errors follow the defect's charge, by about 1 eV for each unit.", "definitions": "A level is the Fermi level at which two relaxed charges are equal in energy, whatever barrier lies between them. A vertical level keeps the atoms of its first charge, and has no attraction between electron and hole. Each method's edges are its own highest filled and lowest empty levels of the same cell with nothing added. They can be tail states, and they and the film's own traps can lie on the miscoordinated atoms that a fast quench leaves. U is the level at which a charge gains an electron less that at which it loses one. It is given only at sites where every carrier is on or beside the defect, and the spin on the Cd changes in both steps with no bond between anions made or broken, so its mean needn't be the difference of the mean levels. A carrier counts as spread if under about half of it lies in a sphere of 15 atoms' volume. So small a cell can't hold a shallow, hydrogen-like state. A state with no unpaired electron is spin-restricted. Each method has its own state of each charge, which is the lowest that it found, except that one with a spread carrier has to be 0.7 eV lower to count, and one with a carrier trapped elsewhere 0.5 eV. Charges that weren't tried can be lower, as the film itself can trap further carriers. A bond is any contact within 0.45 Å of the covalent radii's sum that no third atom bridges at over 80°. Formation energies have the Fermi level at the method's own valence edge, and exchange atoms with hcp Cd and Ge. They leave out what the glass itself gained, where undoing the defect shows a gain. If the Cd held all the change, its formal valence would be the charge plus 4. An atom's spin or share is that in its Voronoi cell.", "charges_tried": ["0", "−1", "−2"], "site": "3 of 6", "place_angstrom": [2.96, 2.74, 10.77], "bonds_of_the_Ge_that_was_there_in_r2scan": "O at 1.74, O at 1.74, O at 1.75, O at 1.77 Å", "the_host_cells_atoms_by_number_of_bonds_in_r2scan": {"Ge": {"4": 36}, "O": {"2": 72}}, "structure_before_relaxing_made_from_the_r2scan_host": {"lattice_angstrom": [[11.871, 0.337, -0.143], [0.337, 11.503, -0.163], [-0.143, -0.163, 11.832]], "positions_angstrom": {"Ge1": [6.49, 5.72, 2.57], "Ge2": [10.63, 5.95, 10.09], "Ge3": [8.64, 4.11, 6.23], "Ge4": [8.66, 0.97, 2.35], "Ge5": [1.53, 6.76, 9.7], "Ge6": [4.38, 7.47, 6.93], "Ge7": [0.75, 2.35, 8.6], "Ge8": [7.07, 1.89, 9.2], "Ge9": [2.0, 2.02, 1.75], "Ge10": [11.28, 3.76, 1.53], "Ge11": [10.43, 9.79, 6.23], "Ge12": [10.94, 9.11, 3.03], "Ge13": [4.74, 0.14, 9.96], "Ge14": [5.95, 2.52, 6.36], "Ge15": [10.2, 1.43, 7.1], "Ge16": [7.87, 9.61, 2.32], "Ge17": [10.35, 2.69, 4.35], "Ge18": [2.46, -0.08, 8.07], "Ge19": [8.98, 5.79, 0.71], "Ge20": [9.36, 3.16, 10.89], "Ge21": [9.09, 7.11, 7.65], "Ge22": [11.99, 11.28, 1.02], "Ge23": [6.32, 7.17, 9.45], "Ge24": [1.17, 9.81, 10.39], "Ge25": [5.7, 9.36, 11.66], "Ge26": [5.48, 4.32, 10.56], "Ge27": [6.53, 2.87, 1.51], "Ge28": [1.08, 4.96, 7.02], "Ge29": [4.41, 2.28, 3.77], "Ge30": [5.75, 7.99, 4.33], "Ge31": [1.73, 9.08, 6.42], "Ge32": [0.99, 6.77, 4.46], "Ge33": [3.48, 6.62, 2.73], "Ge34": [3.84, 4.47, 5.81], "Ge35": [3.2, 8.12, 0.17], "O36": [11.49, 7.48, 3.33], "O37": [11.06, 1.67, 5.58], "O38": [2.1, 1.61, 7.77], "O39": [6.76, 9.13, 3.55], "O40": [5.52, 8.43, 6.01], "O41": [2.46, 7.19, 1.43], "O42": [9.08, 2.77, 7.31], "O43": [4.82, 8.44, 0.72], "O44": [2.28, 10.72, 6.39], "O45": [10.09, 0.27, 1.73], "O46": [4.38, 3.99, 4.21], "O47": [9.88, 4.24, 5.01], "O48": [7.93, 7.46, 8.9], "O49": [0.08, 3.75, 7.76], "O50": [7.67, 6.58, 1.54], "O51": [3.05, 7.05, 10.5], "O52": [8.33, 4.36, -0.11], "O53": [6.54, 6.42, 4.16], "O54": [0.44, 5.8, 10.69], "O55": [4.79, 3.66, 7.03], "O56": [0.74, 8.33, 9.57], "O57": [7.11, 3.57, 5.57], "O58": [8.68, 1.9, 9.9], "O59": [10.59, 2.71, 0.29], "O60": [4.82, 10.84, 11.33], "O61": [4.43, 10.92, 8.32], "O62": [7.86, 1.84, 1.06], "O63": [2.23, 5.81, 3.68], "O64": [4.19, 7.98, 3.56], "O65": [1.06, 0.57, 1.58], "O66": [0.29, 6.03, 5.89], "O67": [5.19, 6.67, 8.23], "O68": [9.32, 8.48, 6.59], "O69": [6.66, 1.46, 7.54], "O70": [6.44, 0.49, 10.02], "O71": [2.78, 1.84, 3.31], "O72": [0.3, 9.51, 2.17], "O73": [10.33, 5.21, 1.71], "O74": [7.35, 9.62, 0.65], "O75": [1.84, 11.0, 9.33], "O76": [2.95, 8.32, 7.47], "O77": [11.46, 2.91, 3.05], "O78": [10.56, 6.72, 8.52], "O79": [6.13, 5.95, 10.69], "O80": [3.72, 4.3, 10.41], "O81": [9.85, 11.31, 6.92], "O82": [3.98, 1.7, 9.82], "O83": [1.92, 5.91, 8.23], "O84": [11.67, 10.81, 11.13], "O85": [1.7, 8.34, 4.85], "O86": [10.59, 10.02, 4.5], "O87": [3.21, 2.17, 0.51], "O88": [3.9, 6.21, 5.83], "O89": [6.46, 3.53, 9.34], "O90": [1.13, 3.53, 1.41], "O91": [9.57, 6.65, 11.31], "O92": [7.99, 11.25, 2.85], "O93": [11.98, 9.39, 6.93], "O94": [5.69, 3.48, 0.15], "O95": [11.3, 1.53, 8.46], "O96": [8.88, 1.99, 3.73], "O97": [5.07, 1.51, 5.2], "O98": [4.82, 5.72, 2.0], "O99": [5.89, 8.75, 10.04], "O100": [9.41, 8.8, 2.23], "O101": [2.19, 4.01, 6.08], "O102": [1.3, 2.78, 10.2], "O103": [5.44, 1.89, 2.43], "O104": [2.25, 9.48, 11.74], "O105": [10.28, 4.25, 9.87], "O106": [7.13, 4.12, 2.59], "O107": [8.41, 5.7, 6.88], "Cd108": [2.96, 2.74, 10.77]}}, "gap_in_hse06_ev": 5.15, "gap_in_r2scan_ev": 3.84, "levels": [{"charges": "0/−1", "above_valence_edge_in_hse06_ev": 3.77, "below_conduction_edge_in_hse06_ev": 1.38, "above_valence_edge_in_r2scan_ev": 2.54, "notes_on_hse06": ["Here the spin changes on the atoms beside the Cd, and hardly on the Cd itself."]}, {"charges": "−1/−2", "above_valence_edge_in_hse06_ev": 3.03, "below_conduction_edge_in_hse06_ev": 2.12, "above_valence_edge_in_r2scan_ev": 2.3, "notes_on_hse06": ["Here the spin changes on the atoms beside the Cd, and hardly on the Cd itself."]}, {"charges": "0/−2", "above_valence_edge_in_hse06_ev": 3.4, "below_conduction_edge_in_hse06_ev": 1.75, "above_valence_edge_in_r2scan_ev": 2.42}], "vertical_levels": [{"from_charge": "−1", "to_charge": "0", "above_valence_edge_in_hse06_ev": 1.09, "below_conduction_edge_in_hse06_ev": 4.06}, {"from_charge": "−1", "to_charge": "−2", "above_valence_edge_in_hse06_ev": 4.69, "below_conduction_edge_in_hse06_ev": 0.46}, {"from_charge": "−2", "to_charge": "−1", "above_valence_edge_in_hse06_ev": 2.06, "below_conduction_edge_in_hse06_ev": 3.09}], "states_in_hse06": [{"charge": "0", "unpaired_electrons": 0, "carriers": "on or beside the defect", "lowest_of_the_charges_tried_at_fermi_levels": "below 3.40 eV", "formation_energy_in_r2scan_ev": 4.45, "bonds_of_the_added_Cd": "O at 2.04, O at 2.06, O at 2.37 Å", "new_bonds_between_anions": ["O82–O87 at 1.43 Å"], "other_minima": [{"uncorrected_energy_over_this_in_hse06_ev": 0.39, "unpaired_electrons": 0}, {"uncorrected_energy_over_this_in_hse06_ev": 1.45, "unpaired_electrons": 0, "carriers": "some trapped elsewhere in the film"}], "unpaired_electrons_tried_in_either_method": [0, 2], "starts": {"HSE06": 3, "r²SCAN": 24}, "largest_force_ev_per_angstrom": 0.035, "relaxed_positions_of_atoms_that_moved_over_0.15_angstrom": {"Ge4": [8.59, 1.03, 2.14], "Ge7": [0.5, 2.37, 8.65], "Ge8": [7.02, 2.09, 9.18], "Ge9": [1.91, 1.64, 1.76], "Ge10": [11.47, 3.78, 1.38], "Ge13": [4.51, 0.48, 10.53], "Ge15": [10.14, 1.4, 6.88], "Ge16": [7.88, 9.73, 2.52], "Ge17": [10.43, 2.85, 4.17], "Ge18": [2.43, 0.09, 8.21], "Ge22": [11.75, 11.23, 0.96], "Ge23": [6.5, 7.34, 9.42], "Ge25": [5.82, 9.32, 11.74], "Ge26": [5.61, 4.54, 10.39], "Ge27": [6.44, 3.03, 1.37], "Ge31": [1.85, 9.21, 6.47], "Ge33": [3.55, 6.74, 2.79], "O37": [10.95, 1.68, 5.35], "O38": [2.05, 1.76, 8.01], "O39": [6.77, 9.34, 3.78], "O43": [4.86, 8.34, 0.6], "O44": [2.59, 10.79, 6.5], "O45": [9.74, 0.05, 1.33], "O46": [4.25, 3.9, 4.21], "O48": [7.98, 7.73, 8.64], "O49": [-0.06, 3.74, 7.64], "O50": [7.8, 6.52, 1.62], "O51": [2.89, 6.93, 10.58], "O52": [8.37, 4.28, 0.02], "O53": [6.64, 6.55, 4.16], "O55": [4.72, 3.44, 6.97], "O56": [0.61, 8.29, 9.64], "O60": [5.05, 10.86, 11.65], "O61": [4.34, 11.43, 8.79], "O62": [7.64, 1.84, 0.93], "O63": [2.32, 5.93, 3.76], "O65": [0.57, 0.58, 2.01], "O67": [5.22, 6.82, 8.37], "O68": [9.54, 8.4, 6.4], "O70": [5.98, 1.33, 10.34], "O71": [2.8, 1.62, 3.25], "O72": [0.13, 9.41, 1.99], "O73": [10.62, 5.31, 1.33], "O74": [7.38, 9.54, 0.86], "O75": [1.69, 10.85, 9.17], "O77": [11.66, 3.34, 3.07], "O79": [6.43, 6.1, 10.64], "O80": [4.01, 4.47, 9.85], "O81": [9.77, 11.3, 6.71], "O82": [3.34, 1.59, 11.37], "O86": [10.82, 10.07, 4.46], "O87": [2.59, 0.91, 0.27], "O88": [4.05, 6.11, 5.92], "O89": [6.75, 3.8, 9.25], "O90": [1.35, 3.26, 1.2], "O91": [9.44, 6.65, 11.17], "O92": [8.01, 11.42, 2.92], "O93": [12.09, 9.63, 6.95], "O94": [5.64, 3.9, 0.13], "O95": [11.25, 1.41, 8.2], "O96": [9.11, 2.24, 3.24], "O97": [5.22, 1.44, 5.02], "O98": [4.86, 5.82, 2.1], "O99": [6.14, 8.91, 10.09], "O100": [9.32, 8.77, 2.51], "O102": [0.67, 2.75, 10.28], "O103": [5.19, 2.08, 2.15], "O105": [10.05, 4.24, 9.81], "Cd108": [2.41, 3.7, 10.86]}}, {"charge": "−1", "unpaired_electrons": 1, "carriers": "on or beside the defect", "formation_energy_in_r2scan_ev": 7.0, "correction_included_in_hse06_ev": 0.2, "bonds_of_the_added_Cd": "O at 2.10, O at 2.12, O at 2.22, O at 2.46 Å", "atoms_with_most_spin": [{"atom": "O87", "spin": 0.88, "from_the_added_atom_angstrom": 2.5, "bonds": "Ge at 1.79, Cd at 2.46 Å"}], "other_minima": [{"uncorrected_energy_over_this_in_hse06_ev": 0.13, "unpaired_electrons": 1}], "unpaired_electrons_tried_in_either_method": [1], "starts": {"HSE06": 3, "r²SCAN": 15}, "largest_force_ev_per_angstrom": 0.025, "relaxed_positions_of_atoms_that_moved_over_0.15_angstrom": {"Ge2": [10.4, 5.85, 10.04], "Ge4": [8.6, 1.05, 2.18], "Ge5": [1.25, 6.68, 9.95], "Ge6": [4.49, 7.57, 7.29], "Ge7": [0.6, 2.37, 8.49], "Ge9": [1.89, 1.88, 1.99], "Ge10": [11.4, 3.86, 1.42], "Ge13": [4.65, 0.0, 9.95], "Ge14": [6.01, 2.25, 6.34], "Ge15": [10.16, 1.33, 6.87], "Ge16": [7.94, 9.81, 2.79], "Ge17": [10.39, 2.88, 4.16], "Ge18": [2.59, 0.1, 8.23], "Ge19": [8.88, 5.68, 0.64], "Ge22": [11.79, 11.36, 0.93], "Ge23": [6.6, 7.36, 9.66], "Ge25": [5.89, 9.26, 11.92], "Ge26": [5.61, 4.34, 10.29], "Ge27": [6.27, 2.94, 1.41], "Ge28": [0.99, 5.06, 7.09], "Ge29": [4.29, 2.38, 3.88], "Ge30": [6.0, 8.04, 4.65], "Ge31": [1.82, 9.27, 6.47], "Ge32": [1.06, 6.96, 4.56], "Ge33": [3.62, 6.9, 2.96], "Ge34": [4.0, 4.42, 6.2], "O36": [11.63, 7.49, 3.27], "O37": [10.83, 1.61, 5.26], "O39": [7.17, 9.24, 4.22], "O40": [5.67, 8.41, 6.31], "O41": [2.56, 7.58, 1.76], "O43": [4.91, 8.17, 0.54], "O44": [2.53, 10.83, 6.45], "O45": [9.76, 0.21, 1.22], "O46": [4.39, 4.01, 4.52], "O48": [7.79, 7.71, 8.46], "O49": [-0.04, 3.73, 7.5], "O51": [2.72, 6.77, 10.86], "O52": [8.32, 4.12, 0.04], "O53": [6.7, 6.47, 4.25], "O54": [0.11, 5.7, 10.85], "O55": [4.77, 3.18, 7.15], "O56": [0.52, 8.26, 9.89], "O58": [8.7, 1.69, 9.98], "O60": [4.93, 10.47, 11.17], "O61": [4.59, 10.89, 8.19], "O62": [7.38, 1.65, 1.08], "O63": [2.46, 6.08, 3.99], "O64": [4.5, 8.17, 3.77], "O65": [0.67, 0.64, 2.01], "O67": [5.03, 7.64, 8.94], "O68": [9.49, 8.33, 6.37], "O69": [6.79, 1.24, 7.53], "O70": [6.17, 0.8, 10.18], "O71": [2.62, 1.92, 3.58], "O72": [0.1, 9.52, 1.95], "O73": [10.44, 5.32, 1.42], "O74": [6.81, 10.02, 1.5], "O75": [1.81, 10.5, 8.93], "O76": [2.85, 8.11, 7.31], "O77": [11.66, 3.39, 3.1], "O79": [6.5, 5.85, 10.5], "O80": [4.01, 4.39, 9.75], "O81": [9.79, 11.23, 6.72], "O82": [3.19, 0.94, 9.94], "O83": [1.63, 5.91, 8.46], "O84": [11.88, 11.1, 11.04], "O85": [1.65, 8.58, 4.86], "O87": [3.17, 1.55, 0.78], "O88": [4.62, 5.98, 6.56], "O89": [6.77, 3.5, 9.26], "O90": [1.26, 3.38, 1.26], "O91": [9.22, 6.55, 11.14], "O92": [8.34, 11.45, 3.22], "O94": [5.55, 3.65, 0.01], "O95": [11.3, 1.4, 8.14], "O96": [9.15, 2.43, 3.04], "O97": [5.22, 1.4, 5.01], "O98": [4.8, 5.84, 2.23], "O99": [7.02, 8.59, 10.8], "O101": [2.3, 4.27, 6.3], "O102": [0.8, 2.84, 10.1], "O103": [4.92, 2.22, 2.26], "O105": [9.97, 4.19, 9.76], "O106": [6.92, 4.05, 2.6], "Cd108": [2.8, 2.97, 10.75]}}, {"charge": "−2", "unpaired_electrons": 0, "lowest_of_the_charges_tried_at_fermi_levels": "above 3.40 eV", "formation_energy_in_r2scan_ev": 9.29, "correction_included_in_hse06_ev": 0.98, "bonds_of_the_added_Cd": "O at 2.13, O at 2.16, O at 2.16, O at 2.28 Å", "unpaired_electrons_tried_in_either_method": [0], "starts": {"HSE06": 2, "r²SCAN": 9}, "largest_force_ev_per_angstrom": 0.02, "relaxed_positions_of_atoms_that_moved_over_0.15_angstrom": {"Ge2": [10.43, 5.87, 10.02], "Ge4": [8.63, 1.05, 2.12], "Ge5": [1.3, 6.72, 9.9], "Ge6": [4.48, 7.62, 7.22], "Ge7": [0.63, 2.32, 8.43], "Ge8": [7.16, 1.7, 9.2], "Ge9": [1.96, 1.81, 1.8], "Ge10": [11.42, 3.86, 1.43], "Ge13": [4.79, -0.17, 9.77], "Ge14": [5.95, 2.3, 6.38], "Ge15": [10.13, 1.33, 6.85], "Ge16": [7.91, 9.85, 2.72], "Ge17": [10.38, 2.9, 4.14], "Ge18": [2.68, 0.09, 8.15], "Ge19": [8.9, 5.7, 0.61], "Ge21": [9.05, 7.06, 7.49], "Ge22": [11.81, 11.38, 0.94], "Ge23": [6.56, 7.27, 9.62], "Ge25": [5.86, 9.25, 11.87], "Ge26": [5.52, 4.27, 10.37], "Ge27": [6.32, 2.92, 1.48], "Ge29": [4.26, 2.32, 3.88], "Ge30": [5.97, 8.06, 4.6], "Ge31": [1.8, 9.26, 6.42], "Ge32": [1.02, 6.93, 4.53], "Ge33": [3.6, 6.86, 2.94], "Ge34": [3.99, 4.48, 6.1], "O37": [10.79, 1.62, 5.24], "O38": [2.02, 1.64, 7.6], "O39": [7.07, 9.3, 4.11], "O40": [5.69, 8.45, 6.26], "O41": [2.53, 7.5, 1.74], "O43": [4.88, 8.22, 0.63], "O44": [2.52, 10.8, 6.4], "O45": [9.76, 0.14, 1.2], "O46": [4.37, 3.98, 4.46], "O47": [9.71, 4.28, 4.97], "O48": [7.78, 7.67, 8.46], "O49": [-0.04, 3.7, 7.45], "O51": [2.77, 6.83, 10.81], "O52": [8.33, 4.15, 0.0], "O53": [6.73, 6.52, 4.2], "O54": [0.14, 5.79, 10.82], "O55": [4.83, 3.39, 7.17], "O56": [0.62, 8.33, 9.78], "O57": [7.07, 3.38, 5.57], "O58": [8.76, 1.7, 9.96], "O60": [4.86, 10.38, 11.04], "O61": [4.57, 10.59, 8.11], "O62": [7.47, 1.7, 0.99], "O63": [2.42, 6.04, 3.96], "O64": [4.44, 8.14, 3.77], "O65": [0.56, 0.72, 2.06], "O67": [5.01, 7.52, 8.87], "O68": [9.47, 8.32, 6.36], "O69": [6.73, 1.26, 7.54], "O71": [2.64, 1.89, 3.45], "O72": [0.11, 9.52, 1.96], "O73": [10.46, 5.34, 1.36], "O74": [6.87, 10.09, 1.36], "O75": [1.88, 10.71, 9.04], "O76": [2.83, 8.14, 7.3], "O77": [11.63, 3.53, 3.15], "O79": [6.47, 5.76, 10.46], "O80": [3.92, 4.33, 9.88], "O81": [9.75, 11.23, 6.7], "O82": [3.6, 1.07, 9.54], "O83": [1.64, 5.91, 8.41], "O84": [11.87, 11.07, 11.05], "O85": [1.62, 8.55, 4.83], "O87": [3.03, 1.43, 0.57], "O88": [4.53, 6.1, 6.34], "O89": [6.65, 3.33, 9.4], "O90": [1.26, 3.4, 1.27], "O91": [9.23, 6.57, 11.1], "O92": [8.32, 11.48, 3.17], "O94": [5.53, 3.66, 0.14], "O95": [11.3, 1.38, 8.1], "O96": [9.19, 2.42, 2.99], "O98": [4.82, 5.83, 2.22], "O99": [6.96, 8.5, 10.78], "O100": [9.3, 8.87, 2.3], "O101": [2.3, 4.26, 6.26], "O102": [0.83, 2.8, 10.02], "O103": [5.21, 2.03, 2.46], "O105": [10.01, 4.2, 9.76], "O107": [8.32, 5.58, 6.91], "Cd108": [2.8, 2.76, 10.84]}}]}